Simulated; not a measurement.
{"formula": "PuCoGa", "space_group": "P-62m", "property": "a calculation that gave no result", "of": {"calculation": "the Boltzmann equation for a magnet"}, "method": {"name": "An attempt at harmonic phonons and their coupling to each spin's electrons by linear response in PBEsol, without spin–orbit coupling, and then at the Boltzmann equation", "program": "dft"}, "notes": ["The remaining notes are on the crystal's structure and ground state.", "r²SCAN puts the magnetic metals Cr, Fe and Co too low in energy beside many of their compounds, so one that has been made can seem unstable, most of all where that element is among its competing phases.", "A partly filled 5f shell has several states in r²SCAN, and a calculation can end in one that is up to 0.1 eV per atom above the lowest, with another gap and another ranking of the magnetic orders. In our tests, r²SCAN's volumes for metals with moments on plutonium ran from 6% too small to 10% too large.", "The ground state's moments on plutonium are the spins alone, without the orbital moments that spin–orbit coupling brings. The real moments on plutonium, and their order, may be quite different, and in many such metals they vanish.", "DFT can miss strong correlation in the 5f bands of plutonium, so the real states at the Fermi level may be quite different.", "r²SCAN can give a metal moments that are too large, or that the real one lacks, and can choose the wrong order."], "caution": "The crystal's structure or ground state is in some doubt; see the notes after the results.", "structure": {"cell": {"a": 6.713, "c": 3.989}, "sites": [["Pu", "3f", 0.4196, 0, 0], ["Co", "1a", 0, 0, 0], ["Co", "2d", "1/3", "2/3", 0.5], ["Ga", "3g", 0.7664, 0, 0.5]], "relaxed_in": "r²SCAN", "starting_structure": "a calculated one from the Open Quantum Materials Database"}, "ground_state": {"method": "r²SCAN", "program": "dft", "energy_above_hull_meV_per_atom": 20, "magnetic_order": "ferrimagnetic"}, "notes_on_the_results": {"notes": ["It was stopped before it finished.", "The remaining notes are on the crystal's structure and ground state.", "The crystal lies 20 meV per atom above another structure of this formula, one built by analogy with a form of CeCoGa, in space group C2/m.", "A distortion to a lower symmetry strains the crystal by up to 0.8% and shifts atoms by up to 0.06 Å, which is averaged out in the structure that is given."]}, "run_times": {"this_calculation": ["PBEsol single point (18 atoms, 36 k-points, spin-polarised): 2.9 min on 4 vCPUs (Intel Xeon).", "PBEsol relaxation, 2 runs (18 atoms, spin-polarised): 10 min (336 k-points, 3 steps) and 18 min (135 k-points, 12 steps) on 16 vCPUs (Intel Xeon).", "PBEsol DFPT electron–phonon coupling with its ground state and Boltzmann resistivity, unfinished (18 atoms, 243 k-points, 9-point q-mesh, spin-polarised): 20 h on 60 vCPUs (Intel Xeon).", "Together these used 1208 vCPU-hours."]}}